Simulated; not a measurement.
{"material": "amorphous Ba₀.₈Ga₀.₂O₀.₈N₀.₂ on 3C-SiC", "family": "amorphous insulators on silicon, germanium and other cubic channels", "design": {"channel": "3C-SiC", "host": "Ba", "guest": "Ga", "share": 0.2, "nitrogen": 0.2}, "what": "one periodic stack of amorphous Ba₀.₈Ga₀.₂O₀.₈N₀.₂ and 3C-SiC(001), with two interfaces", "formula": "Ba32Ga8C60N12O46Si70", "method": "A stack is periodic, with two abrupt interfaces on 3C-SiC(001), and has no native oxide, interlayer, hydrogen or fixed charge. Both of the channel's faces end in Si. The insulator has just enough extra anions to take the electrons of the faces' cut bonds. The insulator was melted and quenched between the faces by the learned potential PET-MAD, with every mass set to 25 u, under restraints that keep the channel whole, its back bonds free of anions, the anions apart and the film unpolarised. Then r²SCAN relaxed it for up to about eight steps at one k-point, with the channel's inner planes held, and lined up the two sides by the potentials at their atoms. The insulator's edges are medians over 5 cells of the glass alone, which PET-MAD quenched and r²SCAN relaxed. They are from PBE0 with 1/ε∞ of exact exchange, in one snapshot of PET-MAD's zero-point and 300 K vibrations. The channel's edges are HSE06's at r²SCAN's lattice, with the valence edge raised as spin–orbit coupling raises r²SCAN's. The code is our DFT code, but for the channel's lattice and spin–orbit shift and the glass's ε∞, which are VASP's.", "check_against_measurements": {"summary": "This method failed its check, against internal photoemission from one group on 12 channels and photoemission from seven groups on silicon. Between channels, a change in the insulator's conduction edge over the channel's valence edge was 0.68 eV off (root mean square), where 0.5 was allowed and predicting no change gives 0.70. A change of insulator was 0.69 eV off for electrons, against 0.64, and 0.87 for holes, against 0.92. Without silica, both were about twice as far off as predicting no change. Against internal photoemission, the conduction edges of insulators other than silica lay 0.5 eV too low on silicon, on average, and 0.5 eV too high on germanium. Barriers for holes were 0.7 eV too high on average, and Al₂O₃'s and HfO₂'s on silicon 0.9 to 2.3 eV too high. Nine of the alloy channels weren't compared, SiGe among them. The channel's gap, which the barrier for electrons subtracts, is unchecked, as are the density, the permittivity and the bonds.", "properties": {}}, "caveats": ["The potential feels no long-range field, and it sets where the ions near the interface end up, and so the interface's dipole. Melting eight pairs again in r²SCAN moved their mean barriers by up to 0.7 eV, and the standard errors leave that out.", "A stack has a gap if r²SCAN gives it over 0.3 eV at its one k-point. The others are averaged in, and the mean is unsound if they are the majority.", "By our own rule, a cell is partly crystallised if its cations' strongest Bragg peak is over half a perfect crystal's. Glassy ones have 0.15 to 0.4 of it, and some lie between.", "The hybrid's gaps of these glasses can miss those of real films by about 2 eV either way. Silica's is 9.9 eV against a measured 8.9 (Afanas'ev and Stesmans, 2000)."], "this_stack": {"electron_barrier_ev": 1.278, "hole_barrier_ev": -0.968, "r2scan_gap_at_one_k_point_ev": 0.919}, "mean_of_all_stacks": {"electron_barrier_ev": 0.769, "hole_barrier_ev": -0.463, "percent_with_a_gap": 60.0}, "partly_crystallised": false, "strongest_bragg_peak_of_the_cations": 0.402, "mean_atom_of_the_channel_faces": {"bonds_to_insulator_anions": 2.0, "bonds_to_insulator_cations": 0.0, "bonds_along_the_face": 0.0, "share_with_under_four_bonds": 0.0}, "largest_force_left_ev_angstrom": 0.223, "quench_ps": 13.8, "structure_from_learned_potential": {"lattice_angstrom": [[8.708, 4.354, 0.0], [-4.354, 8.708, 0.0], [0.0, 0.0, 39.229]], "sites_fractional": [["Si", 0.0089, 0.0041, 0.3339], ["Si", 0.2934, 0.0968, 0.3332], ["Si", 0.189, 0.3994, 0.331], ["Si", 0.4749, 0.4947, 0.3284], ["Si", 0.4249, 0.8072, 0.331], ["Si", 0.7049, 0.898, 0.3331], ["Si", 0.5967, 0.1994, 0.3311], ["Si", 0.894, 0.3002, 0.3328], ["Si", 0.7639, 0.588, 0.3382], ["Si", 0.1304, 0.7136, 0.3383], ["C", 0.2461, 0.2493, 0.3054], ["C", 0.3547, 0.9539, 0.305], ["C", 0.4478, 0.6505, 0.303], ["C", 0.5425, 0.3461, 0.3041], ["C", 0.6529, 0.05, 0.3054], ["C", 0.7519, 0.7436, 0.3074], ["C", 0.8407, 0.4515, 0.3075], ["C", 0.9489, 0.1511, 0.3062], ["C", 0.0565, 0.8496, 0.3076], ["C", 0.1468, 0.5564, 0.3072], ["Si", 0.0976, 0.1995, 0.2773], ["Si", 0.2025, 0.9005, 0.2778], ["Si", 0.2964, 0.6017, 0.2768], ["Si", 0.3949, 0.2971, 0.2765], ["Si", 0.502, 0.0013, 0.2771], ["Si", 0.6024, 0.6992, 0.2771], ["Si", 0.697, 0.3996, 0.2772], ["Si", 0.8009, 0.1001, 0.2773], ["Si", 0.9035, 0.7963, 0.2792], ["Si", 0.995, 0.5039, 0.2788], ["C", 0.15, 0.05, 0.2497], ["C", 0.45, 0.15, 0.2497], ["C", 0.35, 0.45, 0.2497], ["C", 0.65, 0.55, 0.2497], ["C", 0.55, 0.85, 0.2497], ["C", 0.85, 0.95, 0.2497], ["C", 0.75, 0.25, 0.2497], ["C", 0.05, 0.35, 0.2497], ["C", 0.95, 0.65, 0.2497], ["C", 0.25, 0.75, 0.2497], ["Si", 0.0, 0.0, 0.222], ["Si", 0.3, 0.1, 0.222], ["Si", 0.2, 0.4, 0.222], ["Si", 0.5, 0.5, 0.222], ["Si", 0.4, 0.8, 0.222], ["Si", 0.7, 0.9, 0.222], ["Si", 0.6, 0.2, 0.222], ["Si", 0.9, 0.3, 0.222], ["Si", 0.8, 0.6, 0.222], ["Si", 0.1, 0.7, 0.222], ["C", 0.25, 0.25, 0.1942], ["C", 0.35, 0.95, 0.1942], ["C", 0.45, 0.65, 0.1942], ["C", 0.55, 0.35, 0.1942], ["C", 0.65, 0.05, 0.1942], ["C", 0.75, 0.75, 0.1942], ["C", 0.85, 0.45, 0.1942], ["C", 0.95, 0.15, 0.1942], ["C", 0.05, 0.85, 0.1942], ["C", 0.15, 0.55, 0.1942], ["Si", 0.1, 0.2, 0.1665], ["Si", 0.2, 0.9, 0.1665], ["Si", 0.3, 0.6, 0.1665], ["Si", 0.4, 0.3, 0.1665], ["Si", 0.5, 1.0, 0.1665], ["Si", 0.6, 0.7, 0.1665], ["Si", 0.7, 0.4, 0.1665], ["Si", 0.8, 0.1, 0.1665], ["Si", 0.9, 0.8, 0.1665], ["Si", 1.0, 0.5, 0.1665], ["C", 0.15, 0.05, 0.1387], ["C", 0.45, 0.15, 0.1387], ["C", 0.35, 0.45, 0.1387], ["C", 0.65, 0.55, 0.1387], ["C", 0.55, 0.85, 0.1387], ["C", 0.85, 0.95, 0.1387], ["C", 0.75, 0.25, 0.1387], ["C", 0.05, 0.35, 0.1387], ["C", 0.95, 0.65, 0.1387], ["C", 0.25, 0.75, 0.1387], ["Si", 0.0, 0.0, 0.111], ["Si", 0.3, 0.1, 0.111], ["Si", 0.2, 0.4, 0.111], ["Si", 0.5, 0.5, 0.111], ["Si", 0.4, 0.8, 0.111], ["Si", 0.7, 0.9, 0.111], ["Si", 0.6, 0.2, 0.111], ["Si", 0.9, 0.3, 0.111], ["Si", 0.8, 0.6, 0.111], ["Si", 0.1, 0.7, 0.111], ["C", 0.25, 0.25, 0.0832], ["C", 0.35, 0.95, 0.0832], ["C", 0.45, 0.65, 0.0832], ["C", 0.55, 0.35, 0.0832], ["C", 0.65, 0.05, 0.0832], ["C", 0.75, 0.75, 0.0832], ["C", 0.85, 0.45, 0.0832], ["C", 0.95, 0.15, 0.0832], ["C", 0.05, 0.85, 0.0832], ["C", 0.15, 0.55, 0.0832], ["Si", 0.0985, 0.2033, 0.0563], ["Si", 0.1988, 0.9032, 0.0559], ["Si", 0.3039, 0.6039, 0.0541], ["Si", 0.4015, 0.3041, 0.0556], ["Si", 0.4984, 0.9978, 0.0559], ["Si", 0.5961, 0.6963, 0.0541], ["Si", 0.7004, 0.3979, 0.0557], ["Si", 0.8013, 0.0976, 0.0563], ["Si", 0.9001, 0.7988, 0.0559], ["Si", 0.9995, 0.5018, 0.0559], ["C", 0.1467, 0.0562, 0.0285], ["C", 0.4497, 0.1508, 0.0296], ["C", 0.3577, 0.4543, 0.0251], ["C", 0.6504, 0.5428, 0.0265], ["C", 0.5427, 0.8478, 0.0259], ["C", 0.8499, 0.9481, 0.028], ["C", 0.7529, 0.2451, 0.0284], ["C", 0.0503, 0.3533, 0.0281], ["C", 0.9493, 0.6504, 0.0273], ["C", 0.2485, 0.7576, 0.0271], ["Si", 0.9995, 0.0018, 0.0014], ["Si", 0.2945, 0.121, 0.0029], ["Si", 0.1997, 0.4093, 0.0014], ["Si", 0.5197, 0.4714, 0.9941], ["Si", 0.3802, 0.8316, 0.9963], ["Si", 0.7002, 0.8927, 0.0018], ["Si", 0.6044, 0.1809, 0.0028], ["Si", 0.9009, 0.2991, 0.0018], ["Si", 0.7995, 0.5964, 0.0006], ["Si", 0.0998, 0.7046, 0.0007], ["N", 0.4007, 0.1239, 0.5301], ["Ga", 0.8826, 0.6676, 0.6803], ["Ba", 0.4832, 0.558, 0.7297], ["O", 0.186, 0.7895, 0.6061], ["N", 0.404, 0.9089, 0.4627], ["O", 0.0762, 0.7238, 0.4575], ["N", 0.5042, 0.2215, 0.4532], ["Ga", 0.6309, 0.7193, 0.5658], ["O", 0.6981, 0.0376, 0.7176], ["Ba", 0.8341, 0.3184, 0.589], ["Ba", 0.9876, 0.9089, 0.4176], ["Ba", 0.2975, 0.7132, 0.4205], ["N", 0.9683, 0.5714, 0.6461], ["O", 0.558, 0.3121, 0.9806], ["Ba", 0.9207, 0.7704, 0.5967], ["Ba", 0.2432, 0.7857, 0.5103], ["N", 0.8965, 0.8921, 0.7707], ["O", 0.4349, 0.8171, 0.8519], ["Ba", 0.2213, 0.7381, 0.6684], ["O", 0.0517, 0.2835, 0.4533], ["O", 0.2319, 0.5971, 0.7582], ["Ba", 0.6328, 0.8487, 0.8088], ["Ba", 0.9724, 0.5238, 0.4232], ["O", 0.847, 0.304, 0.8504], ["Ba", 0.3147, 0.6112, 0.819], ["O", 0.3909, 0.556, 0.66], ["O", 0.3615, 0.0243, 0.6661], ["Ba", 0.7922, 0.3017, 0.7162], ["O", 0.3419, 0.989, 0.981], ["Ba", 0.2133, 0.342, 0.4989], ["O", 0.5353, 0.5467, 0.9588], ["O", 0.549, 0.5675, 0.796], ["N", 0.1522, 0.0535, 0.3582], ["Ga", 0.0072, 0.3858, 0.656], ["N", 0.1005, 0.1375, 0.8083], ["O", 0.7839, 0.7865, 0.5383], ["Ba", 0.657, 0.326, 0.8052], ["O", 0.2442, 0.2624, 0.9811], ["O", 0.8554, 0.9522, 0.3536], ["O", 0.1397, 0.3093, 0.6275], ["O", 0.7415, 0.2509, 0.3538], ["O", 0.7456, 0.5547, 0.5773], ["Ba", 0.2576, 0.5488, 0.5893], ["O", 0.7345, 0.5152, 0.4633], ["O", 0.5122, 0.0774, 0.8015], ["N", 0.7124, 0.268, 0.532], ["O", 0.3736, 0.7528, 0.9614], ["Ba", 0.2584, 0.2585, 0.4145], ["Ga", 0.9929, 0.2951, 0.8178], ["Ba", 0.0915, 0.0798, 0.6736], ["Ba", 0.8031, 0.1986, 0.4736], ["O", 0.3359, 0.4453, 0.3528], ["O", 0.0484, 0.854, 0.9816], ["Ba", 0.9753, 0.6226, 0.7607], ["Ga", 0.0395, 0.0206, 0.7743], ["Ga", 0.4396, 0.0822, 0.4829], ["Ba", 0.4387, 0.056, 0.7327], ["Ga", 0.5623, 0.1855, 0.5517], ["Ba", 0.6649, 0.0223, 0.649], ["Ba", 0.5229, 0.7235, 0.9158], ["Ga", 0.8399, 0.9197, 0.7256], ["O", 0.4495, 0.1562, 0.3537], ["O", 0.0444, 0.3534, 0.3537], ["O", 0.1448, 0.5537, 0.9809], ["O", 0.7505, 0.7475, 0.9805], ["O", 0.0692, 0.6975, 0.3759], ["O", 0.1545, 0.0474, 0.737], ["Ba", 0.5869, 0.4342, 0.4154], ["O", 0.113, 0.427, 0.8397], ["N", 0.6335, 0.8141, 0.6099], ["O", 0.3442, 0.4855, 0.4455], ["O", 0.9055, 0.3692, 0.7784], ["O", 0.6533, 0.038, 0.9814], ["O", 0.604, 0.5359, 0.3521], ["Ba", 0.3252, 0.0519, 0.8408], ["O", 0.7609, 0.5809, 0.7091], ["N", 0.9192, 0.853, 0.6853], ["O", 0.0548, 0.334, 0.7006], ["Ba", 0.5408, 0.4487, 0.5044], ["O", 0.2894, 0.7559, 0.3522], ["Ba", 0.6282, 0.5783, 0.6365], ["Ba", 0.6502, 0.7982, 0.4841], ["Ba", 0.381, 0.2876, 0.6512], ["O", 0.5573, 0.1894, 0.5999], ["O", 0.9503, 0.1519, 0.9811], ["Ba", 0.566, 0.0087, 0.411], ["O", 0.8534, 0.4464, 0.9804], ["O", 0.4611, 0.3073, 0.7243], ["O", 0.8509, 0.2547, 0.6536], ["O", 0.1261, 0.5286, 0.536], ["O", 0.7737, 0.9665, 0.4467], ["N", 0.5619, 0.8516, 0.3555], ["Ba", 0.1943, 0.3208, 0.7523], ["Ba", 0.3925, 0.9402, 0.5911], ["N", 0.4614, 0.6866, 0.5434], ["Ba", 0.8883, 0.5633, 0.5175], ["Ba", 0.9865, 0.3996, 0.8922], ["O", 0.8242, 0.5906, 0.3756]]}, "structure_after_r2scan": {"lattice_angstrom": [[8.708, 4.354, 0.0], [-4.354, 8.708, 0.0], [0.0, 0.0, 39.229]], "sites_fractional": [["Si", 0.0085, 0.0033, 0.3335], ["Si", 0.2949, 0.0968, 0.333], ["Si", 0.1902, 0.3995, 0.3307], ["Si", 0.4783, 0.4957, 0.3287], ["Si", 0.4244, 0.8074, 0.3306], ["Si", 0.7053, 0.8968, 0.3328], ["Si", 0.5975, 0.1989, 0.3309], ["Si", 0.896, 0.3004, 0.3323], ["Si", 0.7706, 0.5837, 0.3384], ["Si", 0.1282, 0.7155, 0.3377], ["C", 0.2479, 0.2498, 0.3051], ["C", 0.3553, 0.9539, 0.3045], ["C", 0.4489, 0.65, 0.3029], ["C", 0.5439, 0.3467, 0.3041], ["C", 0.6534, 0.0498, 0.3051], ["C", 0.7543, 0.742, 0.3075], ["C", 0.8422, 0.4503, 0.3067], ["C", 0.9491, 0.1509, 0.3057], ["C", 0.0559, 0.8498, 0.3068], ["C", 0.1471, 0.5567, 0.3069], ["Si", 0.0985, 0.1995, 0.2775], ["Si", 0.2026, 0.9006, 0.278], ["Si", 0.2969, 0.602, 0.2771], ["Si", 0.396, 0.2975, 0.2767], ["Si", 0.5024, 0.0015, 0.2772], ["Si", 0.6034, 0.6984, 0.2776], ["Si", 0.6977, 0.3997, 0.2773], ["Si", 0.8013, 0.1001, 0.2775], ["Si", 0.9039, 0.7962, 0.2793], ["Si", 0.996, 0.5037, 0.2788], ["C", 0.15, 0.05, 0.2497], ["C", 0.45, 0.15, 0.2497], ["C", 0.35, 0.45, 0.2497], ["C", 0.65, 0.55, 0.2497], ["C", 0.55, 0.85, 0.2497], ["C", 0.85, 0.95, 0.2497], ["C", 0.75, 0.25, 0.2497], ["C", 0.05, 0.35, 0.2497], ["C", 0.95, 0.65, 0.2497], ["C", 0.25, 0.75, 0.2497], ["Si", 0.0, 0.0, 0.222], ["Si", 0.3, 0.1, 0.222], ["Si", 0.2, 0.4, 0.222], ["Si", 0.5, 0.5, 0.222], ["Si", 0.4, 0.8, 0.222], ["Si", 0.7, 0.9, 0.222], ["Si", 0.6, 0.2, 0.222], ["Si", 0.9, 0.3, 0.222], ["Si", 0.8, 0.6, 0.222], ["Si", 0.1, 0.7, 0.222], ["C", 0.25, 0.25, 0.1942], ["C", 0.35, 0.95, 0.1942], ["C", 0.45, 0.65, 0.1942], ["C", 0.55, 0.35, 0.1942], ["C", 0.65, 0.05, 0.1942], ["C", 0.75, 0.75, 0.1942], ["C", 0.85, 0.45, 0.1942], ["C", 0.95, 0.15, 0.1942], ["C", 0.05, 0.85, 0.1942], ["C", 0.15, 0.55, 0.1942], ["Si", 0.1, 0.2, 0.1665], ["Si", 0.2, 0.9, 0.1665], ["Si", 0.3, 0.6, 0.1665], ["Si", 0.4, 0.3, 0.1665], ["Si", 0.5, 1.0, 0.1665], ["Si", 0.6, 0.7, 0.1665], ["Si", 0.7, 0.4, 0.1665], ["Si", 0.8, 0.1, 0.1665], ["Si", 0.9, 0.8, 0.1665], ["Si", 1.0, 0.5, 0.1665], ["C", 0.15, 0.05, 0.1387], ["C", 0.45, 0.15, 0.1387], ["C", 0.35, 0.45, 0.1387], ["C", 0.65, 0.55, 0.1387], ["C", 0.55, 0.85, 0.1387], ["C", 0.85, 0.95, 0.1387], ["C", 0.75, 0.25, 0.1387], ["C", 0.05, 0.35, 0.1387], ["C", 0.95, 0.65, 0.1387], ["C", 0.25, 0.75, 0.1387], ["Si", 0.0, 0.0, 0.111], ["Si", 0.3, 0.1, 0.111], ["Si", 0.2, 0.4, 0.111], ["Si", 0.5, 0.5, 0.111], ["Si", 0.4, 0.8, 0.111], ["Si", 0.7, 0.9, 0.111], ["Si", 0.6, 0.2, 0.111], ["Si", 0.9, 0.3, 0.111], ["Si", 0.8, 0.6, 0.111], ["Si", 0.1, 0.7, 0.111], ["C", 0.25, 0.25, 0.0832], ["C", 0.35, 0.95, 0.0832], ["C", 0.45, 0.65, 0.0832], ["C", 0.55, 0.35, 0.0832], ["C", 0.65, 0.05, 0.0832], ["C", 0.75, 0.75, 0.0832], ["C", 0.85, 0.45, 0.0832], ["C", 0.95, 0.15, 0.0832], ["C", 0.05, 0.85, 0.0832], ["C", 0.15, 0.55, 0.0832], ["Si", 0.0986, 0.2028, 0.0561], ["Si", 0.1989, 0.9028, 0.0557], ["Si", 0.3038, 0.6035, 0.0539], ["Si", 0.4018, 0.3037, 0.0553], ["Si", 0.4981, 0.9976, 0.0557], ["Si", 0.5962, 0.6962, 0.054], ["Si", 0.7003, 0.3978, 0.0555], ["Si", 0.8014, 0.0977, 0.0562], ["Si", 0.9003, 0.7987, 0.0557], ["Si", 0.9996, 0.5016, 0.0556], ["C", 0.147, 0.0557, 0.0283], ["C", 0.4496, 0.1502, 0.0294], ["C", 0.3578, 0.4538, 0.025], ["C", 0.6504, 0.5427, 0.0265], ["C", 0.5426, 0.8476, 0.0258], ["C", 0.8503, 0.9484, 0.0279], ["C", 0.7523, 0.2446, 0.0283], ["C", 0.0502, 0.3526, 0.028], ["C", 0.9494, 0.6503, 0.027], ["C", 0.2482, 0.7573, 0.0271], ["Si", 0.9999, 0.0016, 0.0012], ["Si", 0.2949, 0.1195, 0.0025], ["Si", 0.2001, 0.4086, 0.0014], ["Si", 0.5206, 0.4712, 0.9938], ["Si", 0.3794, 0.8296, 0.9961], ["Si", 0.7002, 0.8935, 0.002], ["Si", 0.6038, 0.1809, 0.0025], ["Si", 0.9003, 0.2983, 0.0017], ["Si", 0.7991, 0.5956, 0.0006], ["Si", 0.1003, 0.7045, 0.0005], ["N", 0.4555, 0.1212, 0.5283], ["Ga", 0.936, 0.6708, 0.6902], ["Ba", 0.5091, 0.5481, 0.7407], ["O", 0.2386, 0.7696, 0.604], ["N", 0.4629, 0.8994, 0.4625], ["O", 0.1357, 0.732, 0.4535], ["N", 0.5533, 0.2153, 0.451], ["Ga", 0.6756, 0.6841, 0.5723], ["O", 0.7277, 0.0388, 0.7253], ["Ba", 0.871, 0.2785, 0.5958], ["Ba", 0.0386, 0.9228, 0.4183], ["Ba", 0.3501, 0.7211, 0.4183], ["N", 0.0317, 0.581, 0.6569], ["O", 0.5572, 0.3111, 0.9802], ["Ba", 0.9637, 0.7527, 0.603], ["Ba", 0.2881, 0.7488, 0.5081], ["N", 0.9195, 0.8813, 0.7781], ["O", 0.4681, 0.8032, 0.8601], ["Ba", 0.2831, 0.7372, 0.6668], ["O", 0.0953, 0.2823, 0.4526], ["O", 0.2676, 0.5733, 0.7732], ["Ba", 0.6646, 0.8352, 0.816], ["Ba", 0.0067, 0.5355, 0.4255], ["O", 0.8861, 0.2788, 0.8606], ["Ba", 0.3579, 0.5775, 0.8326], ["O", 0.4434, 0.5438, 0.6702], ["O", 0.3993, 0.0082, 0.6764], ["Ba", 0.834, 0.2964, 0.7238], ["O", 0.3412, 0.9876, 0.9804], ["Ba", 0.2403, 0.3035, 0.5033], ["O", 0.5408, 0.5458, 0.9586], ["O", 0.593, 0.5501, 0.8054], ["N", 0.153, 0.0519, 0.3565], ["Ga", 0.046, 0.3893, 0.6626], ["N", 0.1346, 0.1109, 0.818], ["O", 0.8344, 0.7485, 0.5453], ["Ba", 0.7007, 0.3052, 0.8152], ["O", 0.2441, 0.2616, 0.9808], ["O", 0.8548, 0.9529, 0.353], ["O", 0.1636, 0.3067, 0.631], ["O", 0.7437, 0.2506, 0.353], ["O", 0.7948, 0.5243, 0.5877], ["Ba", 0.3124, 0.531, 0.5889], ["O", 0.7797, 0.5201, 0.4664], ["O", 0.5448, 0.0654, 0.8102], ["N", 0.7644, 0.2681, 0.5324], ["O", 0.3724, 0.749, 0.9616], ["Ba", 0.3104, 0.2764, 0.4159], ["Ga", 0.0343, 0.2715, 0.8291], ["Ba", 0.1265, 0.0644, 0.6816], ["Ba", 0.8434, 0.2026, 0.4728], ["O", 0.3376, 0.4458, 0.3522], ["O", 0.0482, 0.854, 0.9811], ["Ba", 0.0088, 0.6117, 0.7718], ["Ga", 0.0658, 0.005, 0.7831], ["Ga", 0.4906, 0.0753, 0.4814], ["Ba", 0.4715, 0.0484, 0.7423], ["Ga", 0.6165, 0.176, 0.5512], ["Ba", 0.6712, 0.9959, 0.655], ["Ba", 0.5523, 0.7425, 0.9211], ["Ga", 0.866, 0.9162, 0.733], ["O", 0.4517, 0.155, 0.3531], ["O", 0.0457, 0.3524, 0.3524], ["O", 0.145, 0.5526, 0.9808], ["O", 0.7507, 0.7481, 0.9806], ["O", 0.0628, 0.707, 0.3746], ["O", 0.1724, 0.0379, 0.7446], ["Ba", 0.6385, 0.4397, 0.4158], ["O", 0.1583, 0.3904, 0.8531], ["N", 0.6658, 0.786, 0.6151], ["O", 0.3987, 0.4947, 0.4446], ["O", 0.9533, 0.3522, 0.7891], ["O", 0.653, 0.0377, 0.9811], ["O", 0.608, 0.5381, 0.3521], ["Ba", 0.3572, 0.0414, 0.8511], ["O", 0.8177, 0.5753, 0.7188], ["N", 0.9409, 0.8602, 0.6912], ["O", 0.109, 0.3168, 0.7048], ["Ba", 0.5663, 0.4392, 0.5025], ["O", 0.2878, 0.7557, 0.3512], ["Ba", 0.6872, 0.5538, 0.6477], ["Ba", 0.7092, 0.7941, 0.49], ["Ba", 0.3892, 0.2905, 0.6655], ["O", 0.6175, 0.1513, 0.5986], ["O", 0.9507, 0.1515, 0.9808], ["Ba", 0.6215, 0.0043, 0.4112], ["O", 0.8534, 0.4457, 0.9804], ["O", 0.4782, 0.2996, 0.7323], ["O", 0.8727, 0.2875, 0.6612], ["O", 0.1788, 0.5073, 0.5351], ["O", 0.8244, 0.9632, 0.4487], ["N", 0.5616, 0.8511, 0.3549], ["Ba", 0.2212, 0.3041, 0.762], ["Ba", 0.4471, 0.918, 0.5851], ["N", 0.515, 0.6643, 0.5448], ["Ba", 0.9168, 0.5161, 0.5265], ["Ba", 0.0264, 0.3574, 0.9055], ["O", 0.8349, 0.5686, 0.3753]]}, "definitions": "The barrier for holes is the channel's valence edge less the insulator's, and that for electrons is the insulator's conduction edge less the channel's. By our own rule, the glass's valence edge passes over one filled level for every 20 anions, which in oxides usually puts it 0.2 to 0.7 eV under the highest, and with nitrogen can put it further. Its conduction edge passes over up to as many empty levels that are spread over fewer than ten atoms.", "run_times": ["r²SCAN and HSE06 on the channel's crystal in our DFT code (8 atoms): 9 s on 16 vCPUs (AMD EPYC).", "melt, quench and vibrations of the glass with PET-MAD, 6 runs (100 atoms): 781 to 1,252 s each on 4 vCPUs (Intel Xeon).", "r²SCAN relaxation of the glass in our DFT code, 5 runs (100 atoms): 362 to 1,220 s each on 16 vCPUs (AMD EPYC, Intel Xeon).", "levels of the glass in our DFT code, once with HSE06 and twice with dielectric-dependent PBE0, 5 runs (100 atoms): 340 to 682 s each on 16 vCPUs (AMD EPYC, Intel Xeon).", "r²SCAN relaxation of the glass in our DFT code, with no result: 716 s on 16 vCPUs (Intel Xeon).", "melt and quench of the insulator on the channel with PET-MAD, 10 runs (228 atoms): 716 to 1,786 s each on 16 vCPUs (AMD EPYC, Intel Xeon).", "r²SCAN relaxation of the stack in our DFT code, 10 runs (228 atoms): 194 to 569 s each on 16 vCPUs (Intel Xeon)."]}